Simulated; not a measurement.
{"formula": "CsLiNp2Te4", "space_group": "Cmcm", "property": "Bader charges", "method": {"name": "r²SCAN+rVV10, with Bader's analysis of the density", "program": "our DFT code", "known_error": "In our tests on over 100 crystals, our DFT code's and VASP's mean charges of an element differed by 0.01 e in the median, and by about 0.3 e at most, in perchlorates, where our DFT code's match a calculation with all the electrons."}, "notes": ["Sites are numbered by element in the order of the structure's list, and are given only where an element's atoms differ by 0.05 e or more.", "A Bader charge is not an oxidation state: in a salt it's usually smaller, and in an alloy it also counts how the atoms share the space.", "Our own script averages the atoms' charges, and gives any maximum of the density on a bond between two like atoms of a non-metal or metalloid to those atoms.", "The values leave out spin–orbit coupling.", "The remaining notes are on the crystal's structure and ground state.", "A partly filled 5f shell has several states in r²SCAN, and a calculation can end in one that is up to 0.1 eV per atom above the lowest, with another gap and another ranking of the magnetic orders.", "The ground state's moments on neptunium are the spins alone, without the orbital moments that spin–orbit coupling brings. The real moments on neptunium, and their order, may be quite different, or they may vanish.", "Spin–orbit coupling, which is left out, splits the 5f bands of neptunium, and may change the band gap markedly.", "With moments on an open 5f shell, the gap in r²SCAN+rVV10 was typically one to two thirds of HSE06's in our tests, both without spin–orbit coupling, which may narrow them.", "r²SCAN+rVV10 can choose the wrong magnetic order, or give one to a crystal that really has none."], "caution": "The crystal's structure or ground state is in some doubt; see the notes after the results.", "values": {"mean_charges_e": {"Cs": 0.76, "Li": 0.87, "Np": 1.68, "Te": -1.25}, "charges_of_unlike_sites_e": {"Te1": -1.22, "Te2": -1.32, "Te3": -1.22}, "mean_basin_volumes_Å3": {"Cs": 37.9, "Li": 3.8, "Np": 24.5, "Te": 48.7}}, "structure": {"cell": {"a": 4.61, "b": 15.512, "c": 15.969}, "sites": [["Cs", "4c", 0, 0.1093, 0.25], ["Li", "4c", 0, 0.8321, 0.25], ["Np", "8f", 0, 0.367, 0.0607], ["Te", "4a", 0, 0, 0], ["Te", "4c", 0, 0.4233, 0.25], ["Te", "8f", 0, 0.2626, 0.6077]], "relaxed_in": "r²SCAN+rVV10", "starting_structure": "a calculated one from the Alexandria database"}, "ground_state": {"method": "r²SCAN+rVV10", "program": "our DFT code", "energy_above_hull_meV_per_atom": 0, "magnetic_order": "antiferromagnetic", "kind_of_order_is_decided_in_this_method": false}, "notes_on_the_results": {"notes": ["The remaining notes are on the crystal's structure and ground state.", "The magnetic order is undecided, since the states that were compared may fill their orbitals differently."]}, "run_times": {"this_property": ["Our DFT code, r²SCAN+rVV10 single point with Bader charges (32 atoms, 40 k-points, spin-polarised): 16 min on 16 vCPUs (AMD EPYC)."]}}